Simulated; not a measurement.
{"formula": "CdSnSbP", "space_group": "I2_12_12_1", "property": "Mössbauer parameters", "of": {"nucleus": "119Sn"}, "method": {"name": "r²SCAN+rVV10", "program": "dft", "known_error": "In our tests its isomer shifts missed 27 measured ones by 0.12 mm/s on average, and its splittings were typically a quarter off, and too large for tin(II)."}, "notes": ["The parameters are for atoms at rest. Velocities are for the γ ray of 23.87 keV. The splitting has the sign of eQVzz, for the excited level's tabulated quadrupole moment Q of −132 mb (Stone, IAEA, INDC(NDS)-0833, 2021).", "The isomer shift is against CaSnO₃ or SnO₂, from the density at the nucleus by a straight line that is fitted to the measured shifts of 27 sites. How well it ranks similar crystals hasn't been tested.", "Spin–orbit coupling is left out, which can move the gradients at and beside Sn and Sb. In our tests it moved some heavy elements' by next to nothing, and Bi's in Bi₂Se₃ by over half."], "caution": "The crystal's structure or ground state is in some doubt; see the notes after the results.", "structure": {"cell": {"a": 6.127, "b": 6.263, "c": 12.296}, "sites": [["Cd", "4c", 0, 0.25, 0.1033], ["Sn", "4c", 0, 0.25, 0.6174], ["Sb", "4a", 0.2354, 0, 0.25], ["P", "4b", 0.25, 0.516, 0]], "relaxed_in": "r²SCAN+rVV10", "starting_structure": "a calculated one from the Open Quantum Materials Database"}, "values": {"sites": {"Sn": {"isomer_shift_mm_per_s": 1.82, "quadrupole_splitting_mm_per_s": 0.37, "Vzz_1e21_V_per_m2": -4.13, "asymmetry": 0.67, "Vzz_axis": "at 89° to its shortest bond (to P)"}}}, "ground_state": {"method": "r²SCAN+rVV10", "program": "dft", "energy_above_hull_meV_per_atom": 44, "magnetic_order": "none"}, "notes_on_the_results": {"notes": ["By Löwdin's projections, Sn's valence shell holds 1.33 s and 2.30 p electrons, of which the p orbital along the axis of Vzz holds 0.82 electrons, and the two across it 0.74 each on average. These counts move charge from anions to cations, so they compare only between sites with like neighbours, and to about 0.03 electron. In our tests an imbalance of under 0.2 electron followed the gradient poorly. In a few test crystals an s electron was worth about +3.6 mm/s of shift, and a p electron −0.4.", "The remaining notes are on the crystal's structure and ground state.", "In r²SCAN+rVV10, a gap as narrow as this crystal's is often half the real one, or less."]}, "run_times": {"this_property": ["r²SCAN+rVV10 single point with electric field gradients, 2 runs (8 atoms): 21 s (864 k-points) and 42 s (2,000 k-points) on 16 vCPUs (AMD EPYC).", "r²SCAN+rVV10 single point (8 atoms, 432 k-points): 12 s on 16 vCPUs (AMD EPYC).", "Together these used 20 vCPU-minutes."]}}